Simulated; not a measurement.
{"formula": "Pr5C2Cl9", "space_group": "P-1", "property": "orbital make-up of the electronic states", "method": {"name": "r²SCAN, with Löwdin's projections of the states", "program": "our DFT code", "known_error": "In our tests on 61 crystals, our DFT code and VASP agreed within 0.05 eV on a centre and 1 point on a share nine times in ten, but another choice of orbitals often changes a share by 10 to 60% of itself, and typically moves a centre by 0.1 eV, or by 0.3 for an early metal's d and 0.7 for a metal's p."}, "notes": ["Our DFT code projects the states on free atoms' orbitals, made orthogonal by Löwdin's method, and our own script averages over energy, so counts and shares are approximate.", "A shell's centre is the mean energy of the middle 80% of its filled states, over all its element's atoms, and its marks are the means around their 10% and 90% points. Its count includes its share of the bonds, so a formally empty shell has one too.", "Energies are from the valence-band top, and states are counted down to −17 eV. A shell may have gaps between its marks, so its centre is a mean and needn't be a level. Weight in a distant band can pull a mark far out, and the centre too.", "The shares of the highest filled and the lowest empty state are means over any states that are degenerate with them. Those within 0.3 eV can differ, since a flatter band nearby can outweigh that state.", "The rest of the states lies in shells that aren't named, such as most elements' outer s, or in no orbital, as between the atoms. Most metals' empty p shells aren't projected on, so their neighbours' counts and shares take in part of that weight.", "The d shell of Pr is wide enough to take in part of the neighbours' states, so its weight in the filled states can be too high.", "The remaining notes are on the crystal's structure and ground state.", "Pr is calculated as trivalent, with its 4f electrons held in the core, so their moment and levels are left out. Its PAW file is pslibrary's, regenerated with an added f projector that was set by agreement with VASP.", "The gap of a halide in r²SCAN is typically 25 to 35% too narrow, by our tests."], "structure": {"cell": {"a": 8.578, "b": 8.668, "c": 12.06, "alpha": 84.41, "beta": 85.12, "gamma": 61.18}, "sites": [["Pr", "2i", 0.102, 0.2033, 0.5029], ["Pr", "2i", 0.1334, 0.7697, 0.7694], ["Pr", "2i", 0.2036, 0.1858, 0.9966], ["Pr", "2i", 0.2273, 0.429, 0.243], ["Pr", "2i", 0.3943, 0.9027, 0.2812], ["C", "2i", 0.1406, 0.1997, 0.3097], ["C", "2i", 0.1697, 0.1903, 0.1908], ["Cl", "1a", 0, 0, 0], ["Cl", "1f", 0.5, 0, 0.5], ["Cl", "2i", 0.0804, 0.8414, 0.2714], ["Cl", "2i", 0.1626, 0.3655, 0.7595], ["Cl", "2i", 0.1776, 0.5516, 0.0058], ["Cl", "2i", 0.2174, 0.8303, 0.5323], ["Cl", "2i", 0.2196, 0.46, 0.4777], ["Cl", "2i", 0.4007, 0.9053, 0.7766], ["Cl", "2i", 0.4573, 0.8274, 0.0524], ["Cl", "2i", 0.489, 0.4827, 0.7306]], "relaxed_in": "r²SCAN", "starting_structure": "a measured one from the Crystallography Open Database"}, "values": {"filled_shells": {"Pr 5d": {"electrons_per_atom": 1.8, "centre_eV": null, "lower_mark_eV": null, "upper_mark_eV": -0.1}, "C 2p": {"electrons_per_atom": 3.1, "centre_eV": -2.73, "lower_mark_eV": null, "upper_mark_eV": -0.1}, "Cl 3p": {"electrons_per_atom": 5.4, "centre_eV": -4.57, "lower_mark_eV": -5.6, "upper_mark_eV": -3.5}}, "shares_within_0.3_eV_of_the_valence_band_top_percent": {"Pr 5d": 57, "C 2p": 34, "Cl 3p": 6, "the rest": 3}, "shares_within_0.3_eV_of_the_conduction_band_bottom_percent": {"Pr 5d": 85, "Cl 3p": 5, "C 2p": 2, "the rest": 8}, "shares_of_the_highest_filled_state_percent": {"Pr 5d": 54, "C 2p": 35, "Cl 3p": 9, "the rest": 2}, "shares_of_the_lowest_empty_state_percent": {"Pr 5d": 87, "Cl 3p": 3, "C 2p": 1, "the rest": 9}}, "ground_state": {"method": "r²SCAN", "program": "our DFT code", "energy_above_hull_meV_per_atom": 0, "magnetic_order_without_4f_moments": "none"}, "notes_on_the_results": {"notes": ["Part of Pr 5d lies far down, among the s bands, which pull its lower mark down to −11.8 eV, and can pull its centre too, which comes out at −3.92 eV, so neither is given as a value.", "Part of C 2p lies far down, among the s bands, which pull its lower mark down to −7.5 eV, so that isn't given as a value."]}, "run_times": {"this_property": ["Our DFT code, r²SCAN single point with density of states (32 atoms, 48 k-points, 320-point k-mesh for the density of states): 4.8 min on 16 vCPUs (AMD EPYC)."]}}